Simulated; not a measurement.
{"formula": "HfCoPd2", "space_group": "P4/mmm", "property": "magnetic ground state among collinear orders", "method": {"name": "r²SCAN", "program": "dft", "known_error": "On metals of V to Ni other than oxides and halides in our tests, it told rightly whether a magnet has a net moment or is an antiferromagnet in 82 of 96, made strong magnets' net moments 14% too large on average, and gave moments to 13 of 22 that have no magnetic order. Its competing phases and elements may have used any of our builds. Put on one zero, their energies agreed within 0.13 meV per atom in nine of ten, but about one magnetic run in fifty ended in another state."}, "notes": ["The moments are spins alone, and a site's is that within a sphere whose radius is about 0.4 of its atom's shortest bond.", "The values with spin–orbit coupling rest on a further run, with no atom moved and the spins started along c. All the others leave it out.", "r²SCAN puts the magnetic metals Cr, Fe and Co too low in energy beside many of their compounds, so one that has been made can seem unstable, most of all where that element is among its competing phases.", "Plain r²SCAN's moments in the antiferromagnetic metals that we tested were about right where the measured ones are large, but 1 to 2 μB too high where those are about 2 μB or less. Plain r²SCAN also gives moments, small or large, to many metals that have no magnetic order."], "caution": "Some of these results are doubtful; see the notes after them.", "values": {"magnetic_order": "antiferromagnetic", "kind_of_order_is_decided_in_this_method": false, "net_moment_μB_per_formula_unit": 0.0, "site_moments_μB": {"Hf": [0.14, -0.14], "Co": [1.4, -1.4], "Pd": [0.03, -0.03, 0.0]}, "with_spin_orbit": {"sizes_of_spin_moments_μB": {"Co": 1.4}}, "without_it_on_the_same_k_points": {"sizes_of_spin_moments_μB": {"Co": 1.4}}, "list_of_orders": [{"order": "the ground state's order (spins opposed in none of the Co–Co pairs at 3.88 Å and half at 3.96 Å)", "energy_meV_per_magnetic_atom": -3.4}, {"order": "spins opposed in none of the Co–Co pairs at 3.88 Å and all at 3.96 Å", "energy_meV_per_magnetic_atom": -0.7}, {"order": "parallel spins", "energy_meV_per_magnetic_atom": 0}, {"order": "spins opposed in 1/4 of the Co–Co pairs at 3.88 Å and all at 3.96 Å", "energy_meV_per_magnetic_atom": 31}, {"order": "spins opposed in all of the Co–Co pairs at 3.88 Å and all at 3.96 Å", "energy_meV_per_magnetic_atom": 83}]}, "structure": {"cell": {"a": 3.882, "c": 3.953}, "sites": [["Hf", "1a", 0, 0, 0], ["Co", "1c", 0.5, 0.5, 0], ["Pd", "2e", 0, 0.5, 0.5]], "relaxed_in": "r²SCAN", "starting_structure": "a calculated one from the Alexandria database"}, "ground_state": {"method": "r²SCAN", "program": "dft", "energy_above_hull_meV_per_atom": 134}, "notes_on_the_results": {"notes": ["By their coarse meshes of k-points, the list's energies can be several meV off.", "The magnetic order is undecided, since the lowest states are too close to rank with confidence. One of them has a net moment of 0.8 μB per formula unit, and the values are for another. Spins are parallel out to 3.88 Å, and opposed in half of the Co–Co pairs at 3.95 Å and in none at 5.49 Å. The spins form (001) layers 4.0 Å apart, two up and two down.", "This is the lowest state found from nine collinear starts. The list's distances and energies, per Co, are from rougher runs with fewer k-points, on the structure relaxed from parallel spins. With the two compared states relaxed and with the full k-points, this state lies 2.1 meV per Co below parallel spins. The list leaves out further states, from +35 up."]}}